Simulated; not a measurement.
{"formula": "Mg8Pt6Sb", "space_group": "R-3", "property": "Mössbauer parameters", "of": {"nucleus": "121Sb"}, "method": {"name": "r²SCAN", "program": "dft", "known_error": "In our tests its isomer shifts missed 16 measured ones by 0.5 mm/s on average, and its quadrupole couplings missed 83 measured ones of various elements, three of them Sb's, by 10% in the median."}, "notes": ["The parameters are for atoms at rest. Velocities are for the γ ray of 37.13 keV. The coupling is eQVzz, for the ground level's tabulated quadrupole moment Q of −543 mb (Stone, IAEA, INDC(NDS)-0833, 2021).", "The isomer shift is against InSb, from the density at the nucleus by a straight line that is fitted to the measured shifts of 16 sites. In our tests that line put InSb itself at +0.47 mm/s, and not at zero. How well it ranks similar crystals hasn't been tested.", "Spin–orbit coupling is left out, which can move the gradients at and beside Pt and Sb. In our tests it moved some heavy elements' by next to nothing, and Bi's in Bi₂Se₃ by over half."], "structure": {"cell": {"a": 7.697, "c": 16.35}, "sites": [["Mg", "6c", 0, 0, 0.3337], ["Mg", "18f", -0.0001, 0.3373, 0.8826], ["Pt", "18f", 0.0006, 0.6645, 0.9484], ["Sb", "3a", 0, 0, 0]], "relaxed_in": "r²SCAN", "starting_structure": "a calculated one from the Alexandria database"}, "values": {"sites": {"Sb": {"isomer_shift_mm_per_s": 1.18, "quadrupole_coupling_mm_per_s": -4.42, "Vzz_1e21_V_per_m2": 10.1, "asymmetry": 0, "Vzz_axis": "along c"}}}, "ground_state": {"method": "r²SCAN", "program": "dft", "energy_above_hull_meV_per_atom": 109, "magnetic_order": "none"}, "notes_on_the_results": {"notes": ["By Löwdin's projections, Sb's valence shell holds 1.73 s and 3.77 p electrons, of which the p orbital along the axis of Vzz holds 1.24 electrons, and the two across it 1.27 each on average. These counts move charge from anions to cations, so they compare only between sites with like neighbours, and to about 0.03 electron. In our tests an imbalance of under 0.2 electron followed the gradient poorly. In a few test crystals an s electron was worth about −19 mm/s of shift, and a p electron +1."]}, "run_times": {"this_property": ["r²SCAN single point with electric field gradients, 2 runs (15 atoms): 9 s (324 k-points) and 26 s (9×9×9 k-mesh) on 16 vCPUs (Intel Xeon).", "r²SCAN single point (15 atoms, 324 k-points): 12 s on 16 vCPUs (Intel Xeon).", "Together these used 13 vCPU-minutes."]}}